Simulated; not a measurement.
{"material": "amorphous Ta₅₇La₄₃ oxide", "family": "optical oxide films and glasses", "design": {"base": "Ta", "second": "La", "second_percent": 43, "third": null, "third_percent": 0, "fourth": null, "fourth_percent": 0}, "nominal_atomic_percent": {"La": 14.01, "O": 67.43, "Ta": 18.57}, "method": "One cell of this glass, which learned potentials quenched from the melt and DFT then relaxed. One cell's values scatter about the glass's. Springs kept the hot anions from pairing. So fast a quench leaves more disorder than a real glass has, and the composition may really crystallise or unmix. VASP then calculated the cells in r²SCAN+rVV10 at one k-point, without spin. A cell counts as relaxed if no force is over 0.15 eV/Å. A learned potential proposes how the ions follow a strain or a field, and directions in which it slides are pinned. That can leave one cell's modulus a fifth too high. The moduli are Voigt's averages, an upper bound. Neighbours are counted within 1.32 times the cation's usual distance to its three nearest anions, and their means are over the cations. The mean bond length averages each kind of bond's median. The formation energy is from the elements' crystals and molecules, whose runs had their own cutoff and k-meshes, with no correction. The electrons' responses are plain r²SCAN's. The spectrum is of independent electrons on a finer mesh, with the empty bands raised by HSE06's shift. Tauc's line is fitted where α is 30,000 to 200,000 per cm, and no gap is given where it ends well below the cells' lowest transitions. The index is at 633 nm, from ε∞ in a finite field, with that spectrum's dispersion.", "check_against_measurements": {"summary": "Against measurements on dense films and bulk glasses of oxides and oxynitrides, this method's mean error, and its root-mean-square error in a change, were: density 1% low and 5% (45 cases); Young's modulus 18% low and 21% (29 cases); index 1% high and 3% (34 cases); dielectric constant κ 3% low and 37% (76 cases); Tauc gap 13% low and 23% (31 cases, and 1 with no value). Over amorphous materials of all sorts, they were 1% high and 2% for 50 bond lengths, and 1% high and 13% for 53 coordination numbers. No formation energy or thermal conductivity was compared.", "properties": {"density": {"bar": "met", "least_change_taken_as_resolved": "12%"}, "Young's modulus": {"bar": "missed, with an error in a change of 21% (23% among films), against a bar of 11% and 64% for predicting no change", "least_change_taken_as_resolved": "26%"}, "refractive index": {"bar": "missed, with an error in a change of 4.1% among films, against a bar of 3.5% and 19% for predicting no change", "least_change_taken_as_resolved": "7%"}, "dielectric constant κ": {"bar": "missed, with an error in a change of 37% (45% among films), against a bar of 15% and 90% for predicting no change", "least_change_taken_as_resolved": "57%"}, "Tauc gap": {"bar": "missed, with an error in a change of 23%, against a bar of 9% and 39% for predicting no change", "least_change_taken_as_resolved": "26%"}, "mean bond length": {"bar": "missed, with an error in a change of 2.7% among films, against a bar of 2% and 22% for predicting no change", "least_change_taken_as_resolved": "4%"}, "mean coordination number": {"bar": "missed, with an error in a change of 13% (15% among films), against a bar of 10% and 69% for predicting no change", "least_change_taken_as_resolved": "17%"}}}, "known_limit": "In the comparison with measurements, five of nine films with much La or Zr had a calculated κ of 1.6 to 1.8 times the measured one, though two of LaLuO₃ had a third too little. So a rise in κ that comes from adding either may not be real.", "atoms_in_the_cell": {"La": 14, "O": 66, "Ta": 18}, "density_g_per_cm3": 7.414, "youngs_modulus_gpa": 86.186, "mean_coordination": 6.594, "mean_bond_length_angstrom": 2.243, "formation_energy_ev_per_atom": -3.421, "bulk_modulus_gpa": 89.269, "shear_modulus_gpa": 32.181, "failures": [], "structure_from_the_learned_potential": {"cubic_cell_side_angstrom": 11.294, "positions_angstrom": {"La": [[1.268, 6.575, 10.372], [9.834, 5.691, 7.67], [6.238, 7.634, 7.535], [3.13, 7.979, 5.245], [6.214, 0.495, 9.973], [9.121, 8.79, 5.139], [8.85, 1.313, 7.3], [6.733, 10.343, 2.433], [1.509, 11.124, 10.692], [3.362, 1.747, 7.702], [8.645, 3.857, 4.497], [7.093, 3.626, 1.147], [2.968, 0.227, 3.57], [3.525, 4.776, 3.262]], "O": [[11.004, 1.556, 10.559], [2.589, 8.898, 2.83], [3.589, 1.583, 10.115], [11.14, 1.5, 6.914], [8.746, 10.657, 3.65], [6.706, 2.325, 8.454], [6.067, 3.65, 5.484], [5.06, 9.201, 5.918], [2.237, 5.758, 5.575], [1.727, 11.234, 8.393], [10.459, 7.58, 9.484], [1.128, 5.881, 8.085], [8.539, 11.285, 9.255], [3.575, 6.887, 0.601], [8.545, 2.199, 11.058], [5.54, 1.588, 0.874], [8.108, 5.718, 2.882], [10.408, 10.113, 10.589], [7.542, 10.054, 6.561], [4.595, 6.922, 3.754], [8.523, 7.314, 0.637], [3.983, 6.711, 7.142], [9.419, 4.593, 0.721], [7.581, 8.649, 9.679], [1.368, 6.839, 3.477], [10.703, 10.657, 5.259], [3.228, 5.353, 9.501], [5.469, 6.932, 9.801], [5.287, 11.098, 7.987], [4.626, 1.28, 5.926], [1.445, 3.808, 4.147], [0.858, 1.288, 3.672], [7.234, 2.32, 3.206], [5.808, 4.773, 3.039], [2.587, 1.201, 1.275], [7.043, 6.39, 5.479], [4.38, 10.35, 1.997], [5.559, 0.031, 4.159], [5.744, 8.608, 0.831], [10.858, 4.168, 5.818], [10.168, 7.843, 2.948], [7.182, 8.248, 3.428], [6.298, 5.847, 0.567], [7.158, 1.206, 5.748], [3.48, 4.189, 0.959], [10.566, 10.017, 7.76], [1.865, 9.764, 5.888], [10.653, 6.792, 5.638], [7.707, 10.918, 0.404], [1.579, 8.803, 0.566], [10.523, 5.103, 3.255], [8.806, 7.917, 7.508], [0.599, 4.371, 10.815], [3.594, 9.876, 10.767], [8.334, 3.681, 6.739], [4.495, 4.013, 7.613], [9.787, 3.805, 9.054], [1.999, 3.481, 6.845], [0.256, 10.088, 2.757], [0.107, 6.771, 1.101], [10.036, 1.97, 4.557], [4.201, 2.4, 3.399], [10.008, 0.688, 1.638], [5.333, 3.754, 10.676], [7.058, 5.463, 8.186], [1.959, 1.042, 5.82]], "Ta": [[3.871, 2.304, 0.503], [5.79, 2.057, 4.445], [10.348, 3.385, 10.713], [6.453, 6.53, 3.74], [3.663, 8.911, 1.028], [0.764, 8.32, 2.296], [2.783, 5.199, 7.429], [0.665, 2.463, 5.306], [10.398, 0.278, 3.489], [0.423, 5.568, 4.686], [6.826, 7.544, 11.091], [9.466, 9.052, 8.988], [5.893, 10.897, 6.199], [4.532, 5.456, 10.854], [9.343, 0.376, 11.134], [6.461, 3.87, 7.436], [0.736, 10.945, 6.778], [9.665, 6.281, 1.839]]}}, "structure_relaxed_by_dft": {"cubic_cell_side_angstrom": 11.191, "positions_angstrom": {"La": [[1.235, 6.563, 10.245], [9.688, 5.663, 7.623], [6.151, 7.626, 7.517], [3.14, 7.936, 5.214], [6.141, 0.429, 9.894], [8.985, 8.7, 5.095], [8.777, 1.249, 7.158], [6.656, 10.321, 2.416], [1.572, 10.973, 10.596], [3.356, 1.756, 7.719], [8.535, 3.813, 4.453], [7.066, 3.541, 1.089], [2.832, 0.105, 3.538], [3.387, 4.881, 3.06]], "O": [[10.974, 1.49, 10.477], [2.585, 8.812, 2.8], [3.584, 1.463, 10.124], [11.094, 1.451, 6.922], [8.633, 10.587, 3.642], [6.622, 2.26, 8.359], [6.008, 3.69, 5.414], [5.11, 9.141, 5.803], [2.223, 5.746, 5.538], [1.83, 11.043, 8.292], [10.283, 7.463, 9.427], [1.08, 5.881, 7.992], [8.549, 11.076, 9.143], [3.54, 6.692, 0.739], [8.476, 2.132, 10.866], [5.567, 1.441, 0.892], [7.991, 5.636, 2.814], [10.358, 9.964, 10.554], [7.511, 10.127, 6.581], [4.544, 6.936, 3.67], [8.472, 7.223, 0.574], [3.951, 6.712, 7.12], [9.358, 4.51, 0.711], [7.422, 8.622, 9.574], [1.362, 6.795, 3.453], [10.568, 10.562, 5.257], [3.163, 5.293, 9.413], [5.324, 6.899, 9.752], [5.152, 11.011, 7.898], [4.618, 1.429, 5.909], [1.44, 3.824, 4.114], [0.834, 1.338, 3.666], [7.149, 2.308, 3.137], [5.679, 4.737, 2.974], [2.477, 1.075, 1.278], [6.996, 6.349, 5.45], [4.324, 10.283, 1.922], [5.379, 0.109, 4.11], [5.714, 8.442, 0.956], [10.755, 4.162, 5.823], [10.058, 7.799, 2.9], [7.152, 8.185, 3.4], [6.265, 5.723, 0.493], [7.088, 1.256, 5.589], [3.358, 4.07, 0.875], [10.599, 9.822, 7.718], [1.893, 9.768, 5.626], [10.525, 6.791, 5.599], [7.66, 10.728, 0.382], [1.605, 8.705, 0.536], [10.402, 5.061, 3.247], [8.663, 7.891, 7.432], [0.639, 4.342, 10.716], [3.667, 9.642, 10.595], [8.263, 3.667, 6.693], [4.452, 4.011, 7.555], [9.768, 3.738, 8.929], [1.964, 3.466, 6.799], [0.287, 10.052, 2.74], [0.132, 6.69, 1.103], [9.932, 1.952, 4.623], [4.127, 2.402, 3.127], [9.868, 0.757, 1.661], [5.261, 3.608, 10.619], [7.0, 5.418, 8.202], [2.001, 1.072, 5.788]], "Ta": [[3.857, 2.179, 0.65], [5.639, 2.145, 4.324], [10.312, 3.322, 10.596], [6.387, 6.478, 3.703], [3.68, 8.768, 1.024], [0.751, 8.25, 2.268], [2.757, 5.19, 7.38], [0.701, 2.488, 5.315], [10.294, 0.307, 3.487], [0.407, 5.545, 4.68], [6.75, 7.465, 10.979], [9.352, 8.997, 8.901], [5.834, 10.898, 6.119], [4.474, 5.332, 10.781], [9.298, 0.332, 11.04], [6.413, 3.841, 7.382], [0.78, 10.844, 6.706], [9.57, 6.21, 1.806]]}}, "run_times": ["melt and quench on the learned potential PET-MAD-S 1.6 (with VASP's single points, to correct its pressure), 4 runs (98 atoms): 5,837 to 9,389 s each on 4 vCPUs (AMD EPYC).", "r²SCAN+rVV10 relaxation in VASP, 6 runs (98 to 99 atoms): 537 to 20,572 s each on 16 vCPUs (AMD EPYC, Intel Xeon).", "r²SCAN response to a field in VASP, 4 runs (98 to 99 atoms): 2,999 to 4,716 s each on 16 vCPUs (AMD EPYC).", "r²SCAN+rVV10 force constants in VASP, 4 runs (98 to 99 atoms): 919 to 1,172 s each on 16 vCPUs (AMD EPYC, Intel Xeon).", "r²SCAN+rVV10 elastic constants in VASP, 6 runs (98 to 99 atoms): 1,387 to 2,446 s each on 16 vCPUs (AMD EPYC, Intel Xeon).", "HSE06 levels in VASP, 4 runs (98 to 99 atoms): 301 to 436 s each on 16 vCPUs (AMD EPYC).", "r²SCAN optical spectrum in VASP, 4 runs (98 to 99 atoms): 917 to 1,857 s each on 16 vCPUs (AMD EPYC, Intel Xeon).", "melt and quench on the learned potential PET-MAD-S 1.6, 2 runs (98 to 99 atoms): 5,279 to 5,441 s each on 4 vCPUs (Intel Xeon)."]}